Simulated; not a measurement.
{"series": "Crystals in I4mm with 1 Ba, 1 Pd and 1+2 X in the primitive cell: Hall coefficients", "what_changes": "the element X, and at times its site or the structure's type", "about": "These values are gathered from the members' own records, and the series may have further members that aren't given here. A pair of members is compared in the methods that have both. The methods disagree on it if two put it in opposite orders, each by more than any stated margin, and it's otherwise too close to tell if one is within that margin. Signs are counted likewise. A percentage is null where the mean size is within the margin. Agreement between methods doesn't show that they're right.", "quantities": [{"quantity": "the mean weak-field Hall coefficient at 295 K, for equal mean free paths, in 1e-10 m³/C", "methods_and_checks": ["Plane-wave PAW DFT, on perfect crystals at zero pressure, some of which may really be disordered, or stable only at another pressure or temperature. The main method is r²SCAN. Every method takes the main one's 0 K lattice. The transport is semiclassical, and the scattering isn't calculated: all states are assumed to have equal paths. The mean is a third of the Hall tensor's trace, and is negative for electrons. Our Hall coefficients missed their lab check, which was fixed beforehand for equal paths. In 15 nonmagnetic compounds at room temperature, two of them silicides and none an aluminide, the main method's differed from the measured ones by a median 59%, with one sign wrong, and 5 of 14 elements' signs were wrong too. For equal times the compounds' differed by 57%, with no sign wrong. With the phonons' own scattering they differed by 39%, with no sign wrong, in the 14 that gave a value. Most of the measurements are of films or were read off figures, and three doubtful ones were left out. Other studies of three of our worst misses, which we looked for only afterwards, differ from those used by up to tenfold and lie nearer to ours, so these figures may overstate our errors up to twofold."], "members": [{"member": "BaPdSi3 (I4mm)", "note": "In r²SCAN its bands' parts of the mean Hall coefficient for equal paths nearly cancel, so unequal scattering could change even its sign.", "r²SCAN": 0.415, "PBEsol": 0.556, "LAK": 0.099, "HSE06": 0.384, "r²SCAN with spin–orbit coupling": 0.425}, {"member": "BaPdGe3 (I4mm)", "note": "The mean Hall coefficient's sign depends on the scattering: r²SCAN's for equal paths is the opposite of that for equal times, and so may be wrong. In r²SCAN its bands' parts of the mean Hall coefficient for equal paths nearly cancel, so unequal scattering could change even its sign.", "r²SCAN": -0.481, "PBEsol": 0.044, "LAK": -0.405, "HSE06": -0.365, "r²SCAN with spin–orbit coupling": -0.507}, {"member": "BaPdSn3 (I4mm)", "note": "For a field along at least one axis, the Hall coefficient's sign depends on the scattering. In r²SCAN its bands' parts of the mean Hall coefficient for equal paths nearly cancel, so unequal scattering could change even its sign.", "r²SCAN": 1.27, "PBEsol": 1.29, "LAK": 1.65, "HSE06": 1.23, "r²SCAN with spin–orbit coupling": 0.583}], "agreement": {"margin": 0.05, "all methods": {"on_each_member's_sign": {"agree": 2, "disagree": 0, "too_close_to_tell": 1}, "on_each_pair's_order": {"agree": 3, "disagree": 0}}, "PBEsol against r²SCAN": {"on_each_member's_sign": {"agree": 2, "disagree": 0, "too_close_to_tell": 1}, "on_each_pair's_order": {"agree": 3, "disagree": 0}, "mean_difference": 0.229, "mean_absolute_difference_as_percent_of_the_mean_size": 31.7, "mean_absolute_difference_in_changes_between_members_as_percent_of_their_mean_size": 28.8}, "LAK against r²SCAN": {"on_each_member's_sign": {"agree": 3, "disagree": 0}, "on_each_pair's_order": {"agree": 3, "disagree": 0}, "mean_difference": 0.0467, "mean_absolute_difference_as_percent_of_the_mean_size": 35.6, "mean_absolute_difference_in_changes_between_members_as_percent_of_their_mean_size": 39.7}, "HSE06 against r²SCAN": {"on_each_member's_sign": {"agree": 3, "disagree": 0}, "on_each_pair's_order": {"agree": 3, "disagree": 0}, "mean_difference": 0.015, "mean_absolute_difference_as_percent_of_the_mean_size": 8.6, "mean_absolute_difference_in_changes_between_members_as_percent_of_their_mean_size": 8.9}, "r²SCAN with spin–orbit coupling against r²SCAN": {"on_each_member's_sign": {"agree": 3, "disagree": 0}, "on_each_pair's_order": {"agree": 3, "disagree": 0}, "mean_difference": -0.234, "mean_absolute_difference_as_percent_of_the_mean_size": 33.4, "mean_absolute_difference_in_changes_between_members_as_percent_of_their_mean_size": 39.8}}}, {"quantity": "the mean weak-field Hall coefficient at 295 K, for equal relaxation times, in 1e-10 m³/C", "methods_and_checks": ["Plane-wave PAW DFT, on perfect crystals at zero pressure, some of which may really be disordered, or stable only at another pressure or temperature. The main method is r²SCAN. Every method takes the main one's 0 K lattice. The transport is semiclassical, and the scattering isn't calculated: all states are assumed to have equal times. The mean is a third of the Hall tensor's trace, and is negative for electrons. Our Hall coefficients missed their lab check, which was fixed beforehand for equal paths. In 15 nonmagnetic compounds at room temperature, two of them silicides and none an aluminide, the main method's differed from the measured ones by a median 59%, with one sign wrong, and 5 of 14 elements' signs were wrong too. For equal times the compounds' differed by 57%, with no sign wrong. With the phonons' own scattering they differed by 39%, with no sign wrong, in the 14 that gave a value. Most of the measurements are of films or were read off figures, and three doubtful ones were left out. Other studies of three of our worst misses, which we looked for only afterwards, differ from those used by up to tenfold and lie nearer to ours, so these figures may overstate our errors up to twofold."], "members": [{"member": "BaPdSi3 (I4mm)", "note": "In r²SCAN its bands' parts of the mean Hall coefficient for equal paths nearly cancel, so unequal scattering could change even its sign.", "r²SCAN": 2.34, "PBEsol": 2.44, "LAK": 2.08, "HSE06": 2.31, "r²SCAN with spin–orbit coupling": 2.37}, {"member": "BaPdGe3 (I4mm)", "note": "The mean Hall coefficient's sign depends on the scattering: r²SCAN's for equal paths is the opposite of that for equal times, and so may be wrong. In r²SCAN its bands' parts of the mean Hall coefficient for equal paths nearly cancel, so unequal scattering could change even its sign.", "r²SCAN": 2.35, "PBEsol": 2.37, "LAK": 2.36, "HSE06": 2.33, "r²SCAN with spin–orbit coupling": 2.41}, {"member": "BaPdSn3 (I4mm)", "note": "For a field along at least one axis, the Hall coefficient's sign depends on the scattering. In r²SCAN its bands' parts of the mean Hall coefficient for equal paths nearly cancel, so unequal scattering could change even its sign.", "r²SCAN": 3.89, "PBEsol": 3.68, "LAK": 3.93, "HSE06": 3.79, "r²SCAN with spin–orbit coupling": 3.75}], "agreement": {"margin": 0.05, "all methods": {"on_each_member's_sign": {"agree": 3, "disagree": 0}, "on_each_pair's_order": {"agree": 2, "disagree": 1}}, "PBEsol against r²SCAN": {"on_each_member's_sign": {"agree": 3, "disagree": 0}, "on_each_pair's_order": {"agree": 2, "disagree": 0, "too_close_to_tell": 1}, "mean_difference": -0.03, "mean_absolute_difference_as_percent_of_the_mean_size": 3.8, "mean_absolute_difference_in_changes_between_members_as_percent_of_their_mean_size": 20.0}, "LAK against r²SCAN": {"on_each_member's_sign": {"agree": 3, "disagree": 0}, "on_each_pair's_order": {"agree": 2, "disagree": 0, "too_close_to_tell": 1}, "mean_difference": -0.07, "mean_absolute_difference_as_percent_of_the_mean_size": 3.6, "mean_absolute_difference_in_changes_between_members_as_percent_of_their_mean_size": 19.4}, "HSE06 against r²SCAN": {"on_each_member's_sign": {"agree": 3, "disagree": 0}, "on_each_pair's_order": {"agree": 2, "disagree": 0, "too_close_to_tell": 1}, "mean_difference": -0.05, "mean_absolute_difference_as_percent_of_the_mean_size": 1.7, "mean_absolute_difference_in_changes_between_members_as_percent_of_their_mean_size": 5.2}, "r²SCAN with spin–orbit coupling against r²SCAN": {"on_each_member's_sign": {"agree": 3, "disagree": 0}, "on_each_pair's_order": {"agree": 2, "disagree": 0, "too_close_to_tell": 1}, "mean_difference": -0.0167, "mean_absolute_difference_as_percent_of_the_mean_size": 2.7, "mean_absolute_difference_in_changes_between_members_as_percent_of_their_mean_size": 12.9}}}, {"quantity": "the transverse magnetoresistance at 295 K, in 10 T and for a path of 10 nm, in %", "methods_and_checks": ["Plane-wave PAW DFT, on perfect crystals at zero pressure, some of which may really be disordered, or stable only at another pressure or temperature. The main method is r²SCAN. Every method takes the main one's 0 K lattice. The transport is semiclassical, and the scattering isn't calculated: all states are assumed to have equal paths. It's a mean over three axes at right angles, and has no lab check."], "members": [{"member": "BaPdSi3 (I4mm)", "r²SCAN": 1.2, "PBEsol": 1.3, "LAK": 1.2, "HSE06": 1.2, "r²SCAN with spin–orbit coupling": 1.2}, {"member": "BaPdGe3 (I4mm)", "r²SCAN": 1.5, "PBEsol": 1.6, "LAK": 1.4, "HSE06": 1.5, "r²SCAN with spin–orbit coupling": 1.4}, {"member": "BaPdSn3 (I4mm)", "r²SCAN": 2.2, "PBEsol": 2.3, "LAK": 2.1, "HSE06": 2.2, "r²SCAN with spin–orbit coupling": 2.0}], "agreement": {"margin": 0.01, "all methods": {"on_each_member's_sign": {"agree": 3, "disagree": 0}, "on_each_pair's_order": {"agree": 3, "disagree": 0}}, "PBEsol against r²SCAN": {"on_each_member's_sign": {"agree": 3, "disagree": 0}, "on_each_pair's_order": {"agree": 3, "disagree": 0}, "mean_difference": 0.1, "mean_absolute_difference_as_percent_of_the_mean_size": 6.1, "mean_absolute_difference_in_changes_between_members_as_percent_of_their_mean_size": 0.0}, "LAK against r²SCAN": {"on_each_member's_sign": {"agree": 3, "disagree": 0}, "on_each_pair's_order": {"agree": 3, "disagree": 0}, "mean_difference": -0.0667, "mean_absolute_difference_as_percent_of_the_mean_size": 4.1, "mean_absolute_difference_in_changes_between_members_as_percent_of_their_mean_size": 10.0}, "HSE06 against r²SCAN": {"on_each_member's_sign": {"agree": 3, "disagree": 0}, "on_each_pair's_order": {"agree": 3, "disagree": 0}, "mean_difference": 0.0, "mean_absolute_difference_as_percent_of_the_mean_size": 0.0, "mean_absolute_difference_in_changes_between_members_as_percent_of_their_mean_size": 0.0}, "r²SCAN with spin–orbit coupling against r²SCAN": {"on_each_member's_sign": {"agree": 3, "disagree": 0}, "on_each_pair's_order": {"agree": 3, "disagree": 0}, "mean_difference": -0.1, "mean_absolute_difference_as_percent_of_the_mean_size": 6.1, "mean_absolute_difference_in_changes_between_members_as_percent_of_their_mean_size": 20.0}}}]}